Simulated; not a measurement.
{"formula": "CsAgI2", "space_group": "I4/mcm", "property": "effective masses", "method": {"name": "r²SCAN+rVV10 without spin–orbit coupling or phonons, as the bare bands' conductivity masses, averaged over each edge's carriers at 300 K", "program": "The DFT code and BoltzTraP2 26.3.1", "known_error": "In our tests against HSE06 with spin–orbit coupling, r²SCAN's mean masses were 8% off for the electrons of 12 semiconductors and 13% off for the holes of nine, which were mostly too light."}, "notes": ["A carrier's mass is the harmonic mean over directions.", "The distance to the next band is the least at one k-point, among the states within 0.1 eV of the edge.", "Spin–orbit coupling on its heavy atoms can change the masses markedly.", "Spin–orbit coupling splits a degenerate valence top, and can make the holes' density-of-states mass lighter.", "The remaining notes are on the crystal's structure and ground state.", "r²SCAN+rVV10 puts Cu's and Ag's filled d levels too high, so such a compound's gap is typically 1 to 2 eV too narrow, and can close.", "With spin–orbit coupling a gap in r²SCAN+rVV10 is usually too narrow, so it needn't be nearer the real one than the gap without."], "values": {"electron_mass_mₑ": 0.34, "electron_masses_by_direction_mₑ": {"in the ab plane": 0.42, "along c": 0.25}, "electron_density_of_states_mass_mₑ": 0.34, "effective_density_of_conduction_states_at_300_K_per_cm3": 5e+18, "conduction_bottom_at": "Γ", "distance_to_the_next_conduction_band_eV": 0.99, "hole_mass_mₑ": 2.0, "hole_masses_by_direction_mₑ": {"in the ab plane": 2.2, "along c": 1.7}, "hole_density_of_states_mass_mₑ": 3.0, "effective_density_of_valence_states_at_300_K_per_cm3": 1.3e+20, "valence_top_at": "Γ", "distance_to_the_next_valence_band_eV": 0.0}, "structure": {"cell": {"a": 8.776, "c": 8.003}, "sites": [["Cs", "4a", 0, 0, 0.25], ["Ag", "4b", 0, 0.5, 0.25], ["I", "8h", 0.1678, 0.6678, 0]], "relaxed_in": "r²SCAN+rVV10", "starting_structure": "a calculated one from the Alexandria database"}, "ground_state": {"method": "r²SCAN+rVV10", "program": "dft", "energy_above_hull_meV_per_atom": 6, "magnetic_order": "none"}, "notes_on_the_results": {"notes": ["Two bands meet at the valence top, to within 5 meV."]}, "run_times": {"this_property": ["r²SCAN+rVV10 single point with band energies, 3 runs (8 atoms, 3×3×3 k-mesh): from 11 s (bands at 27 k-points) to 21 s (bands at 56 k-points) on 4 vCPUs (Intel Xeon), summing to 48 s.", "r²SCAN+rVV10 single point with band energies, 3 runs (8 atoms, 3×3×3 k-mesh): from 8 s (bands at 136 k-points) to 23 s (bands at 320 k-points) on 16 vCPUs, summing to 47 s.", "BoltzTraP2, band interpolation and Boltzmann transport (8 atoms, 4 bands, 230 irreducible k-points): 6 s on 4 vCPUs (AMD EPYC).", "Together these used 16 vCPU-minutes."]}}